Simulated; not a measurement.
{"formula": "CaSnVF6", "space_group": "P-31c", "property": "band gap and magnetic moments under pressure", "method": {"name": "r²SCAN+U (U = 1 eV on V), from cells of slightly less and more volume with the shape and atoms relaxed, at 0 K", "program": "dft", "known_error": "In our tests of r²SCAN on nine mostly stiff crystals without moments, the gap's dE/d ln V was on average 1.0 eV from the measured one and its dE/dP 7 meV per GPa, though a soft crystal's error per GPa can be many times that, and those tests say nothing of a magnet's slopes."}, "notes": ["The slopes leave out spin–orbit coupling, which can change them.", "The remaining notes are on the crystal's structure and ground state.", "In our tests on five chlorides and bromides, the gap in r²SCAN with a U was up to 1.5 eV too narrow. We have tested no fluoride, whose gap may be several eV too narrow.", "r²SCAN+U can choose the wrong magnetic order, or give one to a crystal that really has none."], "caution": "Some of these results are doubtful; see the notes after them.", "values": {"gap_slope_with_pressure_meV_per_GPa": null, "gap_slope_with_log_volume_eV": null, "least_direct_gap_slope_with_log_volume_eV": null, "log_moment_slope_with_log_volume": 0.01, "hydrostatic_bulk_modulus_GPa": 53.1}, "structure": {"cell": {"a": 5.732, "c": 9.823}, "sites": [["Ca", "2c", "1/3", "2/3", 0.25], ["Sn", "2b", 0, 0, 0], ["V", "2d", "2/3", "1/3", 0.25], ["F", "12i", 0.0217, 0.3615, 0.6361]], "relaxed_in": "r²SCAN+U (U = 1 eV on V)", "starting_structure": "a calculated one from the Alexandria database"}, "ground_state": {"method": "r²SCAN+U", "program": "dft", "energy_above_hull_meV_per_atom": 126, "band_gap_eV": 1.98, "band_gap_with_spin_orbit_eV": 1.94, "magnetic_order": "ferromagnetic", "kind_of_order_is_decided_in_this_method": false}, "notes_on_the_results": {"notes": ["With 2% less and more volume (steps of 0.02 in ln V), and the shape and atoms relaxed, in the same magnetic order, the pressure changes by +1.06 and −1.06 GPa, which is a bulk modulus of 53.1 GPa. Each 1% of volume changes a by −0.04% and c by 1.08%.", "The r²SCAN+U gap changes by −85 meV when squeezed and by +74 meV when stretched. Those make no single slope. The squeezed side alone gives a dE/d ln V of 4.24 eV and the stretched side 3.71, and neither counts as a result.", "The least direct gap changes by −73 meV when squeezed and by +63 meV when stretched. Those make no single slope. The squeezed side alone gives a dE/d ln V of 3.66 eV and the stretched side 3.14, and neither counts as a result.", "The integral of the spin density's size, which is 0.34 μB per atom, changes by −0.02% when squeezed and by +0.02% when stretched, so d ln m/d ln V is 0.01. The net moment doesn't change.", "The remaining notes are on the crystal's structure and ground state.", "The magnetic order is undecided, since the lowest states are too close to rank with confidence.", "The gap depends on the order: in r²SCAN+U and on the same k-points, another state, with opposed spins and no net moment, has a gap that is 0.08 eV wider."]}, "run_times": {"this_property": ["r²SCAN+U relaxation in a fixed cell, 7 runs (18 atoms, 196 k-points, spin-polarised): from 15 s (1 step) to 25 s (4 steps) on 16 vCPUs (AMD EPYC), summing to 2.2 min.", "r²SCAN+U single point with band energies, 3 runs (18 atoms, 196 k-points, bands at 32 k-points, spin-polarised): 11 to 20 s each on 16 vCPUs (AMD EPYC), summing to 49 s.", "Together these used 48 vCPU-minutes."]}}